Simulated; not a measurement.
{"formula": "CuCdGaS3", "space_group": "Cm", "property": "large polarons", "method": {"name": "r²SCAN, by Fröhlich's model and Feynman's solution of it, from the band masses, the Born charges and the vibrations at Γ", "program": "dft", "known_error": "In our tests on six simple semiconductors and halides, the electrons' coupling lay within 20% of the value that follows from measurements in five (listed by Devreese, arXiv:cond-mat/0004497) and was half of it in CuCl (whose measured phonon we took from memory), and holes, edges of d or f bands and compounds of Pb, Bi or Po weren't tested."}, "notes": ["Masses are in electron masses, at the polar phonons' energy from each band edge, and α is the Fröhlich coupling. The model leaves out short-range forces, which can trap a carrier whatever its α.", "The remaining notes are on the crystal's structure and ground state.", "r²SCAN puts Cu's and Ag's filled d levels too high, so such a compound's gap is typically 0.6 to 1.1 eV too narrow, and can close."], "caution": "Some of these results are doubtful; see the notes after them.", "structure": {"cell": {"a": 12.859, "b": 3.847, "c": 5.548, "beta": 115.39}, "sites": [["Cu", "2a", 0, 0, 0], ["Cd", "2a", 0.3315, 0, 0.3166], ["Ga", "2a", 0.6579, 0, 0.6318], ["S", "2a", 0.1497, 0, 0.87], ["S", "2a", 0.5075, 0, 0.2279], ["S", "2a", 0.8307, 0, 0.6121]], "relaxed_in": "r²SCAN", "starting_structure": "a calculated one, made by putting other elements into a structure from the Materials Project or the Crystallography Open Database and relaxing it with the learned potential PET-OMat"}, "values": {"electron_frohlich_coupling": 0.324, "electron_polaron_binding_meV": 11, "electron_polaron_mass_m_e": 0.16, "hole_frohlich_coupling": 0.837, "hole_polaron_binding_meV": 30, "hole_polaron_mass_m_e": 0.91, "mean_longitudinal_polar_phonon_meV": 35}, "ground_state": {"method": "r²SCAN", "program": "dft", "energy_above_hull_meV_per_atom": 28, "magnetic_order": "none"}, "notes_on_the_results": {"notes": ["ε∞ is 7.17 and ε₀ is 10.3, and 1/ε∞ − 1/ε₀, as a mean over directions, is 0.0427. The longitudinal polar modes that screen most lie between 30 and 47 meV.", "Electrons, at Γ: the conductivity mass is 0.15, and α uses ⟨√m⟩² = 0.14. Summed over the polar modes, α is 0.32, and with a mean phonon of 35 meV the length √(ħ/2mω) is 27.4 Å. The polaron is bound by 11.4 meV, and its mass is 0.16.", "Holes, at Γ: the conductivity mass is 0.69, and α uses ⟨√m⟩² = 1.1. Summed over the polar modes, α is 0.84, and with a mean phonon of 36 meV the length √(ħ/2mω) is 10.1 Å. The polaron is bound by 30.1 meV, and its mass is 0.91. With the band's anisotropy, the coupling adds to the polaron's mass, to first order, as α = 1.51 would in a round band. By direction and band, the masses run from about 0.16 to 63 or more, so one mass stands for them only roughly. Many carriers would lie further from the edge than the band was followed, so the conductivity mass and the polaron's mass are rough. At 0.54 Å⁻¹ from this edge the band is still within 0.02 eV of it, so these carriers' values are rough.", "Each band within 0.12 eV of an edge is calculated out to 0.4 Å⁻¹ from it, and interpolated smoothly between the calculated directions. The conductivity mass is from the carriers' mean squared speed in those bands, by Boltzmann's weights. Their kT is set to two fifths of the phonons' energy, so that a parabolic band's current would be carried at that energy.", "For the coupling and the range of masses, a band is taken as a parabola in each direction, which understates α and the polaron's mass where it flattens further out. Where it doesn't reach the phonons' energy, the parabola is fitted where it comes nearest to that, and is rough. In the coupling, a split-off band counts by its Boltzmann factor at 300 K, or is left out if it's over 0.04 eV away and flat in some direction. A polaron's mass is the conductivity mass times the factor that Feynman's whole solution gives for the ellipsoid that best fits its band.", "With so narrow a calculated gap, ε∞ and a light band's mass can be far off, and the polarons' values with them."]}, "run_times": {"this_property": ["r²SCAN DFPT Γ-point phonons, permittivity and Born charges with their ground state (6 atoms, 320 k-points, further k-points of its own for the field's response): 63 s on 16 vCPUs (AMD EPYC).", "r²SCAN single point with band energies, 3 runs (6 atoms, 200 k-points): from 11 s (bands at 6 k-points) to 29 s (bands at 169 k-points) on 4 vCPUs, summing to 54 s.", "Together these used 20 vCPU-minutes."]}}